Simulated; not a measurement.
{"formula": "BaCaTiO4", "space_group": "P2_1/m", "property": "band gap", "method": {"name": "HSE06, without phonons or spin–orbit coupling, but for the values that name the coupling", "program": "dft"}, "notes": ["HSE06's band edges were sought on its k-mesh, at points where the ground state's bands lie at or near their edges, and where its own levels pointed to a narrower gap. So a place that symmetry doesn't fix is usually taken from those bands, and is only rough.", "Coordinates of k are in the reciprocal axes of the conventional cell."], "values": {"band_gap_eV": 5.69, "gap_type": "indirect", "valence_top_at": "near k = (0.47, 0, −0.19)", "conduction_bottom_at": "Γ", "least_direct_gap_eV": 5.74, "least_direct_gap_at": "Γ", "band_gap_with_spin_orbit_eV": 5.69}, "structure": {"cell": {"a": 5.854, "b": 5.942, "c": 7.116, "beta": 108.02}, "sites": [["Ba", "2e", 0.2229, 0.25, 0.4374], ["Ca", "2e", 0.3132, 0.25, 0.9643], ["Ti", "2e", 0.7648, 0.25, 0.831], ["O", "2e", 0.9528, 0.25, 0.6696], ["O", "2e", 0.9672, 0.25, 0.0759], ["O", "4f", 0.4497, 0.5173, 0.2122]], "relaxed_in": "r²SCAN", "starting_structure": "a calculated one from the Alexandria database"}, "ground_state": {"method": "r²SCAN", "program": "dft", "energy_above_hull_meV_per_atom": 98, "band_gap_eV": 4.75, "magnetic_order": "none"}, "notes_on_the_results": {"notes": ["Spin–orbit coupling doesn't change the gap in r²SCAN on this structure, and so is taken not to change HSE06's."], "on_the_method": {"known_error": "In our tests on 35 oxides of early transition metals to which it gave over 4 eV, HSE06's gap was always wider than the measured one, mostly an edge of absorption, by 1.0 eV on average."}}, "run_times": {"this_property": ["HSE06 single point with band energies (14 atoms, 24 k-points, bands at 5 k-points): 14 s on 16 vCPUs (AMD EPYC).", "r²SCAN+SOC single point with band energies (14 atoms, 40 k-points, with a search for the band edges over many further k-points): 16 s on 16 vCPUs (AMD EPYC).", "Together these used 8.0 vCPU-minutes.", "Of these, the runs added for a study of the band edges with spin–orbit coupling (methods run: r²SCAN+SOC) used 4.3 vCPU-minutes.", "A calculation may also rest on runs that weren't added for it."]}}